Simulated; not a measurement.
{"formula": "ZnNiP2O7", "space_group": "P2_1/c", "property": "infrared spectrum", "method": {"name": "r²SCAN+U (U = 2.4 eV on Ni), from the harmonic vibrations at Γ and the Born charges, with those charges from Berry phases, and with the electronic permittivity in HSE06", "program": "dft", "known_error": "In our tests of r²SCAN on 200 measured infrared and Raman lines of 41 crystals, half of the frequencies were within 1.6% and nine in ten within 7%, soft ones worst, but no intensity was compared with a measurement; none of those tests was on a magnet."}, "notes": ["In our tests HSE06's electronic permittivity was 5% below the measured one in MnO, and 7 to 25% below PBEsol+U's in four oxides.", "By symmetry, the optical modes are 33Ag + 33Bg, seen in Raman spectra alone; and 32Au + 31Bu, seen in infrared spectra alone.", "Only a few kinds of bond are examined in naming a mode's motion, so it may also stretch others.", "The lines are at their harmonic, transverse frequencies. Stability away from Γ wasn't calculated. Intensities are areas, averaged over directions and for a mole of the formula as it's written. A relative one has the largest as 100, and is null where symmetry forbids the line. Brackets give the direction of the field that is absorbed. Only the main shares of the kinetic energy are given.", "The remaining notes are on the crystal's structure and ground state.", "In our tests on oxides of divalent Mn or Ni, the gap in r²SCAN with a U was mostly too narrow, by up to 1.8 eV.", "r²SCAN+U can choose the wrong magnetic order, or give one to a crystal that really has none."], "structure": {"cell": {"a": 6.955, "b": 8.29, "c": 9.008, "beta": 113.64}, "sites": [["Zn", "4e", 0.1956, 0.0559, 0.3187], ["Ni", "4e", 0.2709, 0.075, 0.8911], ["P", "4e", 0.0291, 0.726, 0.9676], ["P", "4e", 0.4403, 0.7297, 0.2589], ["O", "4e", 0.0225, 0.0905, 0.6573], ["O", "4e", 0.0552, 0.6106, 0.4], ["O", "4e", 0.1276, 0.2347, 0.4525], ["O", "4e", 0.2466, 0.6689, 0.1009], ["O", "4e", 0.3812, 0.2392, 0.2989], ["O", "4e", 0.3894, 0.613, 0.8164], ["O", "4e", 0.4786, 0.5921, 0.3802]], "relaxed_in": "r²SCAN+U (U = 2.4 eV on Ni)", "starting_structure": "a calculated one from the Materials Project"}, "values": {"infrared_active_lines": 63, "strongest_line_cm-1": 1047, "its_intensity_km_per_mol": 1720, "total_intensity_km_per_mol": 8085, "highest_polar_longitudinal_frequency_cm-1": 1244, "lines": [{"frequency_cm-1": 70, "symmetry": "Ag", "relative_intensity": null, "raman_active": true, "kinetic_energy": "O 45%, Zn 33%"}, {"frequency_cm-1": 101, "symmetry": "Au (∥ b)", "relative_intensity": 0, "raman_active": false, "kinetic_energy": "O 55%, Ni 23%"}, {"frequency_cm-1": 101, "symmetry": "Bg", "relative_intensity": null, "raman_active": true, "kinetic_energy": "Zn 61%, O 28%"}, {"frequency_cm-1": 103, "symmetry": "Ag", "relative_intensity": null, "raman_active": true, "kinetic_energy": "Zn 38%, O 37%, P 16%"}, {"frequency_cm-1": 109, "symmetry": "Au (∥ b)", "relative_intensity": 0, "raman_active": false, "kinetic_energy": "Zn 77%, O 17%"}, {"frequency_cm-1": 110, "symmetry": "Bu (⊥ b)", "relative_intensity": 2, "raman_active": false, "kinetic_energy": "O 56%, Zn 28%"}, {"frequency_cm-1": 119, "symmetry": "Bg", "relative_intensity": null, "raman_active": true, "kinetic_energy": "O 60%, P 17%, Zn 16%"}, {"frequency_cm-1": 121, "symmetry": "Ag", "relative_intensity": null, "raman_active": true, "kinetic_energy": "Zn 44%, O 37%"}, {"frequency_cm-1": 132, "symmetry": "Bu (⊥ b)", "relative_intensity": 0, "raman_active": false, "kinetic_energy": "O 39%, Zn 33%, Ni 17%"}, {"frequency_cm-1": 134, "symmetry": "Ag", "relative_intensity": null, "raman_active": true, "kinetic_energy": "O 53%, Zn 23%, P 19%"}, {"frequency_cm-1": 138, "symmetry": "Bg", "relative_intensity": null, "raman_active": true, "kinetic_energy": "Zn 61%, O 29%"}, {"frequency_cm-1": 138, "symmetry": "Au (∥ b)", "relative_intensity": 0, "raman_active": false, "kinetic_energy": "O 71%"}, {"frequency_cm-1": 138, "symmetry": "Bu (⊥ b)", "relative_intensity": 0, "raman_active": false, "kinetic_energy": "Zn 43%, Ni 35%, O 20%"}, {"frequency_cm-1": 141, "symmetry": "Ag", "relative_intensity": null, "raman_active": true, "kinetic_energy": "O 38%, Zn 30%, Ni 25%"}, {"frequency_cm-1": 154, "symmetry": "Au (∥ b)", "relative_intensity": 0, "raman_active": false, "kinetic_energy": "Zn 52%, O 21%, Ni 16%"}, {"frequency_cm-1": 156, "symmetry": "Bg", "relative_intensity": null, "raman_active": true, "kinetic_energy": "Ni 53%, Zn 31%"}, {"frequency_cm-1": 162, "symmetry": "Ag", "relative_intensity": null, "raman_active": true, "kinetic_energy": "O 60%, Ni 26%"}, {"frequency_cm-1": 164, "symmetry": "Bu (⊥ b)", "relative_intensity": 0, "raman_active": false, "kinetic_energy": "Zn 47%, O 32%, Ni 17%"}, {"frequency_cm-1": 164, "symmetry": "Au (∥ b)", "relative_intensity": 0, "raman_active": false, "kinetic_energy": "O 40%, Ni 30%, Zn 22%"}, {"frequency_cm-1": 165, "symmetry": "Bg", "relative_intensity": null, "raman_active": true, "kinetic_energy": "Zn 38%, Ni 32%, O 18%"}, {"frequency_cm-1": 174, "symmetry": "Bu (⊥ b)", "relative_intensity": 2, "raman_active": false, "kinetic_energy": "O 63%, Ni 23%"}, {"frequency_cm-1": 175, "symmetry": "Au (∥ b)", "relative_intensity": 3, "raman_active": false, "kinetic_energy": "O 44%, Ni 35%"}, {"frequency_cm-1": 180, "symmetry": "Ag", "relative_intensity": null, "raman_active": true, "kinetic_energy": "Ni 34%, O 30%, Zn 28%"}, {"frequency_cm-1": 182, "symmetry": "Au (∥ b)", "relative_intensity": 0, "raman_active": false, "kinetic_energy": "Ni 44%, O 31%"}, {"frequency_cm-1": 187, "symmetry": "Bg", "relative_intensity": null, "raman_active": true, "kinetic_energy": "Ni 65%, O 18%"}, {"frequency_cm-1": 193, "symmetry": "Ag", "relative_intensity": null, "raman_active": true, "kinetic_energy": "Ni 39%, O 30%, Zn 20%"}, {"frequency_cm-1": 197, "symmetry": "Bu (⊥ b)", "relative_intensity": 4, "raman_active": false, "kinetic_energy": "O 61%, Ni 29%"}, {"frequency_cm-1": 198, "symmetry": "Bg", "relative_intensity": null, "raman_active": true, "kinetic_energy": "O 64%, P 23%"}, {"frequency_cm-1": 201, "symmetry": "Bg", "relative_intensity": null, "raman_active": true, "kinetic_energy": "O 58%, Zn 19%"}, {"frequency_cm-1": 201, "symmetry": "Ag", "relative_intensity": null, "raman_active": true, "kinetic_energy": "O 72%, Ni 22%", "motion": "bends P₂O₇ groups"}, {"frequency_cm-1": 219, "symmetry": "Au (∥ b)", "relative_intensity": 4, "raman_active": false, "kinetic_energy": "O 55%, Ni 29%"}, {"frequency_cm-1": 224, "symmetry": "Bu (⊥ b)", "relative_intensity": 8, "raman_active": false, "kinetic_energy": "O 66%, Ni 23%"}, {"frequency_cm-1": 224, "symmetry": "Bg", "relative_intensity": null, "raman_active": true, "kinetic_energy": "O 72%, Ni 17%"}, {"frequency_cm-1": 225, "symmetry": "Au (∥ b)", "relative_intensity": 0, "raman_active": false, "kinetic_energy": "O 56%, Ni 32%"}, {"frequency_cm-1": 226, "symmetry": "Ag", "relative_intensity": null, "raman_active": true, "kinetic_energy": "O 51%, Ni 23%"}, {"frequency_cm-1": 227, "symmetry": "Bu (⊥ b)", "relative_intensity": 4, "raman_active": false, "kinetic_energy": "O 61%, Ni 20%"}, {"frequency_cm-1": 229, "symmetry": "Bg", "relative_intensity": null, "raman_active": true, "kinetic_energy": "O 75%, P 21%"}, {"frequency_cm-1": 235, "symmetry": "Ag", "relative_intensity": null, "raman_active": true, "kinetic_energy": "O 54%, Ni 25%"}, {"frequency_cm-1": 235, "symmetry": "Au (∥ b)", "relative_intensity": 0, "raman_active": false, "kinetic_energy": "O 63%, Zn 17%"}, {"frequency_cm-1": 240, "symmetry": "Bu (⊥ b)", "relative_intensity": 5, "raman_active": false, "kinetic_energy": "O 61%"}, {"frequency_cm-1": 242, "symmetry": "Bg", "relative_intensity": null, "raman_active": true, "kinetic_energy": "Ni 49%, O 38%"}, {"frequency_cm-1": 248, "symmetry": "Au (∥ b)", "relative_intensity": 0, "raman_active": false, "kinetic_energy": "O 70%, P 22%"}, {"frequency_cm-1": 262, "symmetry": "Ag", "relative_intensity": null, "raman_active": true, "kinetic_energy": "O 48%, Ni 33%"}, {"frequency_cm-1": 268, "symmetry": "Bg", "relative_intensity": null, "raman_active": true, "kinetic_energy": "O 65%, Zn 16%"}, {"frequency_cm-1": 269, "symmetry": "Bu (⊥ b)", "relative_intensity": 0, "raman_active": false, "kinetic_energy": "Zn 48%, O 31%, Ni 16%"}, {"frequency_cm-1": 273, "symmetry": "Bu (⊥ b)", "relative_intensity": 3, "raman_active": false, "kinetic_energy": "O 72%, Ni 20%"}, {"frequency_cm-1": 279, "symmetry": "Au (∥ b)", "relative_intensity": 0, "raman_active": false, "kinetic_energy": "O 61%, Zn 19%"}, {"frequency_cm-1": 283, "symmetry": "Bg", "relative_intensity": null, "raman_active": true, "kinetic_energy": "O 67%, Zn 20%"}, {"frequency_cm-1": 288, "symmetry": "Bu (⊥ b)", "relative_intensity": 10, "raman_active": false, "kinetic_energy": "O 50%, Ni 24%"}, {"frequency_cm-1": 294, "symmetry": "Ag", "relative_intensity": null, "raman_active": true, "kinetic_energy": "O 68%, P 19%"}, {"frequency_cm-1": 297, "symmetry": "Ag", "relative_intensity": null, "raman_active": true, "kinetic_energy": "O 64%, Ni 16%", "motion": "turns P₂O₇ groups"}, {"frequency_cm-1": 299, "symmetry": "Au (∥ b)", "relative_intensity": 0, "raman_active": false, "kinetic_energy": "O 69%, P 19%"}, {"frequency_cm-1": 309, "symmetry": "Bg", "relative_intensity": null, "raman_active": true, "kinetic_energy": "O 78%", "motion": "bends P₂O₇ groups"}, {"frequency_cm-1": 320, "symmetry": "Au (∥ b)", "relative_intensity": 5, "raman_active": false, "kinetic_energy": "O 71%", "motion": "bends P₂O₇ groups"}, {"frequency_cm-1": 332, "symmetry": "Ag", "relative_intensity": null, "raman_active": true, "kinetic_energy": "O 64%"}, {"frequency_cm-1": 347, "symmetry": "Bg", "relative_intensity": null, "raman_active": true, "kinetic_energy": "O 82%", "motion": "bends P₂O₇ groups"}, {"frequency_cm-1": 350, "symmetry": "Au (∥ b)", "relative_intensity": 5, "raman_active": false, "kinetic_energy": "O 76%", "motion": "bends P₂O₇ groups"}, {"frequency_cm-1": 360, "symmetry": "Bu (⊥ b)", "relative_intensity": 0, "raman_active": false, "kinetic_energy": "O 70%, P 18%"}, {"frequency_cm-1": 362, "symmetry": "Bg", "relative_intensity": null, "raman_active": true, "kinetic_energy": "O 69%, P 17%", "motion": "turns P₂O₇ groups"}, {"frequency_cm-1": 368, "symmetry": "Bu (⊥ b)", "relative_intensity": 0, "raman_active": false, "kinetic_energy": "O 89%", "motion": "bends P₂O₇ groups"}, {"frequency_cm-1": 372, "symmetry": "Ag", "relative_intensity": null, "raman_active": true, "kinetic_energy": "O 88%", "motion": "bends P₂O₇ groups"}, {"frequency_cm-1": 382, "symmetry": "Bg", "relative_intensity": null, "raman_active": true, "kinetic_energy": "O 91%", "motion": "bends P₂O₇ groups"}, {"frequency_cm-1": 393, "symmetry": "Au (∥ b)", "relative_intensity": 0, "raman_active": false, "kinetic_energy": "O 91%", "motion": "bends P₂O₇ groups"}, {"frequency_cm-1": 408, "symmetry": "Bu (⊥ b)", "relative_intensity": 3, "raman_active": false, "kinetic_energy": "O 85%", "motion": "bends P₂O₇ groups"}, {"frequency_cm-1": 413, "symmetry": "Bg", "relative_intensity": null, "raman_active": true, "kinetic_energy": "O 91%", "motion": "bends P₂O₇ groups"}, {"frequency_cm-1": 413, "symmetry": "Au (∥ b)", "relative_intensity": 1, "raman_active": false, "kinetic_energy": "O 92%", "motion": "bends P₂O₇ groups"}, {"frequency_cm-1": 418, "symmetry": "Bu (⊥ b)", "relative_intensity": 2, "raman_active": false, "kinetic_energy": "O 95%", "motion": "bends P₂O₇ groups"}, {"frequency_cm-1": 420, "symmetry": "Ag", "relative_intensity": null, "raman_active": true, "kinetic_energy": "O 90%", "motion": "bends P₂O₇ groups"}, {"frequency_cm-1": 423, "symmetry": "Ag", "relative_intensity": null, "raman_active": true, "kinetic_energy": "O 92%", "motion": "bends P₂O₇ groups"}, {"frequency_cm-1": 437, "symmetry": "Bg", "relative_intensity": null, "raman_active": true, "kinetic_energy": "O 86%", "motion": "bends P₂O₇ groups"}, {"frequency_cm-1": 448, "symmetry": "Au (∥ b)", "relative_intensity": 2, "raman_active": false, "kinetic_energy": "O 88%", "motion": "bends P₂O₇ groups"}, {"frequency_cm-1": 450, "symmetry": "Ag", "relative_intensity": null, "raman_active": true, "kinetic_energy": "O 88%", "motion": "bends P₂O₇ groups"}, {"frequency_cm-1": 461, "symmetry": "Bu (⊥ b)", "relative_intensity": 0, "raman_active": false, "kinetic_energy": "O 81%, P 16%", "motion": "bends P₂O₇ groups"}, {"frequency_cm-1": 483, "symmetry": "Ag", "relative_intensity": null, "raman_active": true, "kinetic_energy": "O 93%", "motion": "bends P₂O₇ groups"}, {"frequency_cm-1": 487, "symmetry": "Bu (⊥ b)", "relative_intensity": 0, "raman_active": false, "kinetic_energy": "O 92%", "motion": "bends P₂O₇ groups"}, {"frequency_cm-1": 488, "symmetry": "Bg", "relative_intensity": null, "raman_active": true, "kinetic_energy": "O 88%", "motion": "bends P₂O₇ groups"}, {"frequency_cm-1": 490, "symmetry": "Au (∥ b)", "relative_intensity": 0, "raman_active": false, "kinetic_energy": "O 75%, P 24%", "motion": "bends P₂O₇ groups"}, {"frequency_cm-1": 515, "symmetry": "Bu (⊥ b)", "relative_intensity": 2, "raman_active": false, "kinetic_energy": "O 66%, P 33%", "motion": "bends P₂O₇ groups"}, {"frequency_cm-1": 518, "symmetry": "Ag", "relative_intensity": null, "raman_active": true, "kinetic_energy": "O 72%, P 28%", "motion": "bends P₂O₇ groups"}, {"frequency_cm-1": 522, "symmetry": "Bg", "relative_intensity": null, "raman_active": true, "kinetic_energy": "O 72%, P 26%", "motion": "bends P₂O₇ groups"}, {"frequency_cm-1": 522, "symmetry": "Ag", "relative_intensity": null, "raman_active": true, "kinetic_energy": "O 62%, P 36%", "motion": "bends P₂O₇ groups"}, {"frequency_cm-1": 523, "symmetry": "Bu (⊥ b)", "relative_intensity": 25, "raman_active": false, "kinetic_energy": "O 65%, P 32%", "motion": "bends P₂O₇ groups"}, {"frequency_cm-1": 540, "symmetry": "Au (∥ b)", "relative_intensity": 0, "raman_active": false, "kinetic_energy": "O 80%, P 17%", "motion": "bends P₂O₇ groups"}, {"frequency_cm-1": 549, "symmetry": "Au (∥ b)", "relative_intensity": 0, "raman_active": false, "kinetic_energy": "O 78%, P 20%", "motion": "bends P₂O₇ groups"}, {"frequency_cm-1": 553, "symmetry": "Bu (⊥ b)", "relative_intensity": 31, "raman_active": false, "kinetic_energy": "O 73%, P 26%", "motion": "bends P₂O₇ groups"}, {"frequency_cm-1": 554, "symmetry": "Ag", "relative_intensity": null, "raman_active": true, "kinetic_energy": "O 70%, P 27%", "motion": "bends P₂O₇ groups"}, {"frequency_cm-1": 556, "symmetry": "Bg", "relative_intensity": null, "raman_active": true, "kinetic_energy": "O 76%, P 22%", "motion": "bends P₂O₇ groups"}, {"frequency_cm-1": 561, "symmetry": "Au (∥ b)", "relative_intensity": 2, "raman_active": false, "kinetic_energy": "O 77%, P 22%", "motion": "bends P₂O₇ groups"}, {"frequency_cm-1": 568, "symmetry": "Bu (⊥ b)", "relative_intensity": 0, "raman_active": false, "kinetic_energy": "O 77%, P 22%", "motion": "bends P₂O₇ groups"}, {"frequency_cm-1": 568, "symmetry": "Bg", "relative_intensity": null, "raman_active": true, "kinetic_energy": "O 77%, P 20%", "motion": "bends P₂O₇ groups"}, {"frequency_cm-1": 575, "symmetry": "Ag", "relative_intensity": null, "raman_active": true, "kinetic_energy": "O 76%, P 22%", "motion": "bends P₂O₇ groups"}, {"frequency_cm-1": 582, "symmetry": "Au (∥ b)", "relative_intensity": 0, "raman_active": false, "kinetic_energy": "O 69%, P 29%", "motion": "bends P₂O₇ groups"}, {"frequency_cm-1": 588, "symmetry": "Bg", "relative_intensity": null, "raman_active": true, "kinetic_energy": "O 69%, P 29%", "motion": "bends P₂O₇ groups"}, {"frequency_cm-1": 595, "symmetry": "Au (∥ b)", "relative_intensity": 7, "raman_active": false, "kinetic_energy": "O 77%, P 22%", "motion": "bends P₂O₇ groups"}, {"frequency_cm-1": 600, "symmetry": "Ag", "relative_intensity": null, "raman_active": true, "kinetic_energy": "O 77%, P 22%", "motion": "bends P₂O₇ groups"}, {"frequency_cm-1": 603, "symmetry": "Bu (⊥ b)", "relative_intensity": 0, "raman_active": false, "kinetic_energy": "O 80%, P 18%", "motion": "bends P₂O₇ groups"}, {"frequency_cm-1": 617, "symmetry": "Bg", "relative_intensity": null, "raman_active": true, "kinetic_energy": "O 79%, P 19%", "motion": "bends P₂O₇ groups"}, {"frequency_cm-1": 727, "symmetry": "Au (∥ b)", "relative_intensity": 5, "raman_active": false, "kinetic_energy": "P 56%, O 44%", "motion": "stretches P–O symmetrically"}, {"frequency_cm-1": 733, "symmetry": "Ag", "relative_intensity": null, "raman_active": true, "kinetic_energy": "P 55%, O 44%", "motion": "stretches P–O symmetrically"}, {"frequency_cm-1": 734, "symmetry": "Bg", "relative_intensity": null, "raman_active": true, "kinetic_energy": "P 52%, O 47%", "motion": "stretches P–O symmetrically"}, {"frequency_cm-1": 743, "symmetry": "Bu (⊥ b)", "relative_intensity": 0, "raman_active": false, "kinetic_energy": "P 52%, O 47%", "motion": "stretches P–O symmetrically"}, {"frequency_cm-1": 935, "symmetry": "Bu (⊥ b)", "relative_intensity": 61, "raman_active": false, "kinetic_energy": "O 84%, P 16%", "motion": "stretches P–O"}, {"frequency_cm-1": 943, "symmetry": "Bg", "relative_intensity": null, "raman_active": true, "kinetic_energy": "O 83%, P 17%", "motion": "stretches P–O"}, {"frequency_cm-1": 948, "symmetry": "Au (∥ b)", "relative_intensity": 1, "raman_active": false, "kinetic_energy": "O 82%, P 18%", "motion": "stretches P–O"}, {"frequency_cm-1": 954, "symmetry": "Ag", "relative_intensity": null, "raman_active": true, "kinetic_energy": "O 84%, P 16%", "motion": "stretches P–O"}, {"frequency_cm-1": 1031, "symmetry": "Bu (⊥ b)", "relative_intensity": 14, "raman_active": false, "kinetic_energy": "O 81%, P 19%", "motion": "stretches P–O"}, {"frequency_cm-1": 1031, "symmetry": "Au (∥ b)", "relative_intensity": 2, "raman_active": false, "kinetic_energy": "O 76%, P 24%", "motion": "stretches P–O"}, {"frequency_cm-1": 1034, "symmetry": "Bg", "relative_intensity": null, "raman_active": true, "kinetic_energy": "O 73%, P 27%", "motion": "stretches P–O"}, {"frequency_cm-1": 1040, "symmetry": "Ag", "relative_intensity": null, "raman_active": true, "kinetic_energy": "O 71%, P 29%", "motion": "stretches P–O"}, {"frequency_cm-1": 1047, "symmetry": "Bu (⊥ b)", "relative_intensity": 100, "raman_active": false, "kinetic_energy": "O 58%, P 42%", "motion": "stretches P–O antisymmetrically"}, {"frequency_cm-1": 1048, "symmetry": "Au (∥ b)", "relative_intensity": 55, "raman_active": false, "kinetic_energy": "O 59%, P 41%", "motion": "stretches P–O antisymmetrically"}, {"frequency_cm-1": 1055, "symmetry": "Ag", "relative_intensity": null, "raman_active": true, "kinetic_energy": "O 74%, P 26%", "motion": "stretches P–O"}, {"frequency_cm-1": 1057, "symmetry": "Au (∥ b)", "relative_intensity": 1, "raman_active": false, "kinetic_energy": "O 64%, P 36%", "motion": "stretches P–O antisymmetrically"}, {"frequency_cm-1": 1061, "symmetry": "Ag", "relative_intensity": null, "raman_active": true, "kinetic_energy": "O 63%, P 37%", "motion": "stretches P–O antisymmetrically"}, {"frequency_cm-1": 1062, "symmetry": "Bg", "relative_intensity": null, "raman_active": true, "kinetic_energy": "O 69%, P 31%", "motion": "stretches P–O antisymmetrically"}, {"frequency_cm-1": 1063, "symmetry": "Bu (⊥ b)", "relative_intensity": 24, "raman_active": false, "kinetic_energy": "O 80%, P 20%", "motion": "stretches P–O antisymmetrically"}, {"frequency_cm-1": 1077, "symmetry": "Ag", "relative_intensity": null, "raman_active": true, "kinetic_energy": "O 61%, P 39%", "motion": "stretches P–O antisymmetrically"}, {"frequency_cm-1": 1079, "symmetry": "Bg", "relative_intensity": null, "raman_active": true, "kinetic_energy": "O 88%", "motion": "stretches P–O antisymmetrically"}, {"frequency_cm-1": 1084, "symmetry": "Ag", "relative_intensity": null, "raman_active": true, "kinetic_energy": "O 83%, P 17%", "motion": "stretches P–O"}, {"frequency_cm-1": 1086, "symmetry": "Au (∥ b)", "relative_intensity": 4, "raman_active": false, "kinetic_energy": "O 88%", "motion": "stretches P–O antisymmetrically"}, {"frequency_cm-1": 1087, "symmetry": "Bu (⊥ b)", "relative_intensity": 6, "raman_active": false, "kinetic_energy": "O 68%, P 31%", "motion": "stretches P–O antisymmetrically"}, {"frequency_cm-1": 1103, "symmetry": "Bu (⊥ b)", "relative_intensity": 1, "raman_active": false, "kinetic_energy": "O 62%, P 38%", "motion": "stretches P–O antisymmetrically"}, {"frequency_cm-1": 1105, "symmetry": "Bg", "relative_intensity": null, "raman_active": true, "kinetic_energy": "O 59%, P 41%", "motion": "stretches P–O antisymmetrically"}, {"frequency_cm-1": 1140, "symmetry": "Au (∥ b)", "relative_intensity": 0, "raman_active": false, "kinetic_energy": "O 59%, P 41%", "motion": "stretches P–O antisymmetrically"}, {"frequency_cm-1": 1155, "symmetry": "Bg", "relative_intensity": null, "raman_active": true, "kinetic_energy": "O 60%, P 40%", "motion": "stretches P–O antisymmetrically"}, {"frequency_cm-1": 1170, "symmetry": "Au (∥ b)", "relative_intensity": 42, "raman_active": false, "kinetic_energy": "O 62%, P 38%", "motion": "stretches P–O antisymmetrically"}, {"frequency_cm-1": 1176, "symmetry": "Ag", "relative_intensity": null, "raman_active": true, "kinetic_energy": "O 62%, P 38%", "motion": "stretches P–O antisymmetrically"}, {"frequency_cm-1": 1197, "symmetry": "Bu (⊥ b)", "relative_intensity": 13, "raman_active": false, "kinetic_energy": "O 61%, P 39%", "motion": "stretches P–O antisymmetrically"}, {"frequency_cm-1": 1229, "symmetry": "Bg", "relative_intensity": null, "raman_active": true, "kinetic_energy": "O 59%, P 41%", "motion": "stretches P–O antisymmetrically"}]}, "ground_state": {"method": "r²SCAN+U", "program": "dft", "energy_above_hull_meV_per_atom": 0, "magnetic_order": "antiferromagnetic"}, "notes_on_the_results": {"notes": ["The Born charges, as means over directions and each element's atoms, are 2.37 for Zn, 2.29 for Ni, 3.84 for P and −1.76 for O. A line's dipole needn't follow from the mean Born charges, since their principal values run from −3.64 to −1.02 for O."]}, "run_times": {"this_property": ["r²SCAN+U finite-difference Γ-point phonons with their ground state (88 atoms, 12 k-points, spin-polarised): 64 min on 16 vCPUs (Intel Xeon).", "r²SCAN+U single point with Berry-phase polarisation, 67 runs (88 atoms, 18 k-points, spin-polarised): 26 s to 3.5 min each on 16 vCPUs, summing to 2.0 h.", "HSE06 single point (88 atoms, 4 k-points, spin-polarised): 90 s on 16 vCPUs (Intel Xeon).", "HSE06 DFPT permittivity and Born charges with their ground state (88 atoms, 4 k-points, further k-points of its own for the field's response, spin-polarised): 29 min on 32 vCPUs (Intel Xeon).", "Together these used 65 vCPU-hours."]}}